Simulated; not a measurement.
{"formula": "Cs3NaSb2", "space_group": "C2/c", "property": "Mössbauer parameters", "of": {"nucleus": "121Sb"}, "method": {"name": "r²SCAN+rVV10", "program": "dft", "known_error": "In our tests its isomer shifts missed 16 measured ones by 0.5 mm/s on average, and its quadrupole couplings missed 83 measured ones of various elements, three of them Sb's, by 10% in the median."}, "notes": ["The parameters are for atoms at rest. Velocities are for the γ ray of 37.13 keV. The coupling is eQVzz, for the ground level's tabulated quadrupole moment Q of −543 mb (Stone, IAEA, INDC(NDS)-0833, 2021).", "The isomer shift is against InSb, from the density at the nucleus by a straight line that is fitted to the measured shifts of 16 sites. In our tests that line put InSb itself at +0.47 mm/s, and not at zero. How well it ranks similar crystals hasn't been tested.", "Spin–orbit coupling is left out, which can move the gradients at and beside Sb. In our tests it moved some heavy elements' by next to nothing, and Bi's in Bi₂Se₃ by over half.", "The remaining notes are on the crystal's structure and ground state.", "Without spin–orbit coupling, a narrow gap in r²SCAN+rVV10 of a compound of Sb, Te, Hg or Tl can be too wide as well as too narrow."], "values": {"sites": {"Sb": {"isomer_shift_mm_per_s": 0.4, "quadrupole_coupling_mm_per_s": -19.22, "Vzz_1e21_V_per_m2": 43.8, "asymmetry": 0.18, "Vzz_axis": "towards a neighbouring Sb"}}}, "structure": {"cell": {"a": 8.624, "b": 20.05, "c": 7.191, "beta": 125.09}, "sites": [["Cs", "4e", 0, 0.0069, 0.25], ["Cs", "8f", 0.2012, 0.1881, 0.1897], ["Na", "4e", 0, 0.5247, 0.25], ["Sb", "8f", 0.1551, 0.3834, 0.219]], "relaxed_in": "r²SCAN+rVV10", "starting_structure": "a calculated one from the Alexandria database"}, "ground_state": {"method": "r²SCAN+rVV10", "program": "dft", "energy_above_hull_meV_per_atom": 38, "magnetic_order": "none"}, "notes_on_the_results": {"notes": ["By Löwdin's projections, Sb's valence shell holds 1.63 s and 3.83 p electrons, of which the p orbital along the axis of Vzz holds 0.94 electrons, and the two across it 1.45 each on average. These counts move charge from anions to cations, so they compare only between sites with like neighbours, and to about 0.03 electron. In our tests such counts followed large changes of a gradient, but not always those of about 10%. In a few test crystals an s electron was worth about −19 mm/s of shift, and a p electron +1."]}, "run_times": {"this_property": ["r²SCAN+rVV10 single point with electric field gradients (12 atoms, 90 k-points): 8 s on 16 vCPUs (AMD EPYC).", "r²SCAN+rVV10 single point (12 atoms, 90 k-points): 26 s on 16 vCPUs (Intel Xeon).", "Together these used 9.1 vCPU-minutes."]}}